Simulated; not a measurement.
{"formula": "Li5TaO5", "space_group": "C2/m", "property": "point defect", "of": {"defect": "F on O's site", "site": ["O", "4i", 0.1569, 0, 0.8177]}, "method": {"name": "r²SCAN supercell at one k-point, searched from several starting structures in PBEsol, corrected for its size, and set against HSE06's band edges", "program": "VASP 6.6.1, with our DFT code for the band edges and the permittivity, and pydefect 0.10.1 for the correction", "known_error": "Twenty donors' levels were 0.15 eV from measured ones on average, but the seven deeper than 0.1 eV were 0.4 off and the worst 1.4; formation energies were 0.5 eV off for Schottky and Frenkel pairs, nearly all in halides, and a like calculation of neutral oxygen vacancies was 0.8 eV off."}, "notes": ["Charges from +1 to −1 were calculated, in a supercell of 88 atoms whose images lie 9.7 Å apart. There, at one mean-value k-point, away from Γ, VASP relaxed twelve defect structures with PBEsol, and then, with r²SCAN, the best at each charge that the defect held. A relaxation stops, often at its first step in the second functional, once it is predicted to gain under 4 meV more in the first or 8 meV in the second, and that gain is counted. One that runs out of steps may have up to 50 meV left. The size correction (after Kumagai and Oba) uses a static permittivity of 12 to 33 by axis. Of three sites it is on the one that is lowest at a charge of +1, by 0.27 and 0.70 eV in PBEsol. Its other charges were started only there, and on another site its levels may differ.", "Only the nearest neighbours are listed, so longer bonds may be left out. In such a compound of Ta, HSE06's gap may be too wide as well as too narrow, and the levels' depths err with it. The edges' error also passes into the formation energies of charged states, and of those with a shallow or localised carrier.", "The remaining notes are on the crystal's structure and ground state.", "In a wide-gap oxide of Ti, V, Nb, Ta, Mo or W, the gap in r²SCAN is typically 0 to 15% below the measured edge of absorption, by our tests."], "caution": "Some of these results are doubtful; see the notes after them.", "structure": {"cell": {"a": 9.709, "b": 3.993, "c": 5.794, "beta": 108.64}, "sites": [["Li", "2a", 0, 0, 0], ["Li", "4i", 0.2856, 0, 0.1535], ["Li", "4i", 0.3081, 0, 0.6393], ["Ta", "2c", 0, 0, 0.5], ["O", "2d", 0, 0.5, 0.5], ["O", "4i", 0.1459, 0, 0.3265], ["O", "4i", 0.1569, 0, 0.8177]], "relaxed_in": "r²SCAN", "starting_structure": "a calculated one from the Materials Project"}, "values": {"host_band_gap_eV": 5.37, "stable_charges": [1, 0], "further_charges_may_be_stable": true, "transition_levels": [{"charges": "+1/0", "above_valence_band_eV": 4.48, "below_conduction_band_eV": 0.88, "kind": "electron localised at the defect"}], "formation_energy_with_fermi_level_at_valence_band_top_eV": {"+1": -3.43, "0": 1.05}, "formation_energy_with_fermi_level_in_mid_gap_eV": -0.75, "growth_for_these_energies": {"favours_the_defect": "most", "chemical_potentials_from_elements_at_0_K_eV": {"F": -5.96, "O": -5.18}, "in_equilibrium_with": ["elemental Ta", "solid Li₂O from the Materials Project", "solid Li₈Ta₂O₉ (structure by analogy)", "solid LiF from the Materials Project"]}, "unpaired_electrons": {"+1": 0, "0": 1}, "capture_of_a_carrier": {"charge_before": 0, "captures": "hole", "zero_phonon_line_eV": 4.48, "relaxation_energy_eV": 1.04, "mean_phonon_energy_meV": 91, "huang_rhys_factor": 11.4, "classical_barrier_to_nonradiative_capture_eV": 2.87, "emission_peak_if_radiative_eV": 3.45, "emission_width_at_300_K_eV": 0.74}}, "ground_state": {"method": "r²SCAN", "program": "our DFT code", "energy_above_hull_meV_per_atom": 4, "magnetic_order": "none"}, "notes_on_the_results": {"notes": ["Aligned by the mean electrostatic potential, HSE06's valence-band top lies 0.76 eV below r²SCAN's, and its conduction-band bottom 0.30 eV above r²SCAN's, whose gap is 4.31 eV with the supercell's settings. These values leave out spin–orbit coupling, which narrows the ground state's gap by 0.05 eV. Unless it is said below, a deep level stays put while those edges move, so its depth changes by that edge's shift.", "At the level (+1/0) the electron is localised on a single Ta (one with 1 F and 5 O neighbours). Its energy is taken from the orbital that it fills, in the distorted cell with that orbital empty, since r²SCAN would spread it out, and moves with the conduction-band bottom from r²SCAN to HSE06. It isn't known whether the defect can turn negative, since no starting structure put a second electron into the first one's distortion.", "At a charge of +1, it has 5 Li at 1.99 to 2.31 Å and 1 Ta at 2.24 Å, where O had 5 Li at 1.95 to 2.11 Å and 1 Ta at 1.98 Å. At a charge of 0 the defect has the localised electron. 66% of its orbital is on one Ta, with 7% on one O and 12% in all on two more Ta nearby. The first Ta's 5 bonds to O, of 1.86 to 1.98 Å, lengthen by between 0.01 and 0.09 Å, and its bond to F, of 2.24 Å, hardly changes.", "These energies put the crystal 4 meV per atom above its competing phases of other formulas, which is within the functional's error, so it is taken as level with them, which narrows the chemical potentials' range or fixes them.", "At a charge of 0 the defect can capture a hole from the valence-band top, which frees 4.48 eV. The atoms then move, by 1.5 amu^½ Å in mass-weighted distance, and give 1.04 eV to phonons, so the emission peaks at 3.45 eV. Of that relaxation, 0.46 eV is the correction for the cell's size, mostly for the ions' polarisation beyond it. The motion and its forces are only those within the cell. By the forces that set off that motion, the phonons' mean energy is 91 meV, and so the Huang–Rhys factor is 11. That makes the band 0.72 eV wide at half its height in the cold, and 0.74 eV at 300 K. The two states' parabolas cross 2.9 eV up, which is the classical barrier to capture without light. Any error in HSE06's gap passes into these energies. Stiff modes rule the phonons' mean energy, so the Huang–Rhys factor is a lower bound. The hole is taken from its band's edge, though by this method it first traps itself in this crystal, by 0.81 eV, which would lower the zero-phonon line by as much. In our tests in GaN, this method's emission peaks were 0.15 to 0.9 eV too low.", "At a charge of −1 the extra electrons spread widely from each of the search's usual starting structures that settled in PBEsol, whose conduction band lies too low. So four distorted starting structures were relaxed again at a k-point where that band lies 0.21 eV higher. None gave a settled structure with those electrons localised in the gap. A DX centre isn't ruled out.", "By this method an electron also traps itself in the perfect crystal, by 0.42 eV, so no more than the rest of its depth binds it to the defect.", "F₂ and O₂ are taken as no richer than at 1000 K and 1 bar, and all else is at 0 K. With the Fermi level less than 3.43 eV above the valence-band top its energy is below zero, so it would form until it had pushed the Fermi level back.", "The remaining notes are on the crystal's structure and ground state.", "Learned potentials relaxed some other structures of this formula and put them higher, and DFT didn't calculate them, so one may still be lower."]}, "run_times": {"this_property": ["Our DFT code, r²SCAN single point (11 atoms, 100 k-points): 6 s on 4 vCPUs (AMD EPYC).", "Our DFT code, HSE06 single point with band energies (11 atoms, 50 k-points, bands at 5 k-points): 25 s on 16 vCPUs (AMD EPYC).", "Our DFT code, r²SCAN single point with band energies (11 atoms, 240 k-points, bands at 4 k-points): 8 s on 4 vCPUs (AMD EPYC).", "Our DFT code, r²SCAN DFPT Γ-point phonons, permittivity and Born charges with their ground state (11 atoms, 100 k-points, further k-points of its own for the field's response): 19 s on 16 vCPUs (AMD EPYC).", "pydefect, finite-size charge corrections, 14 runs: 2 to 4 s each on 4 vCPUs, summing to 36 s.", "Its runs, timed or not, include those on the perfect crystal, and any on an element, but not those behind its hull of competing phases."]}}